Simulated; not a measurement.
{"formula": "AuTc(PO4)2", "space_group": "P-1", "property": "Mössbauer parameters", "of": {"nucleus": "197Au"}, "method": {"name": "r²SCAN", "program": "dft", "known_error": "Those of linear gold(I) were 11 to 38% too small, and those of square-planar gold(III) up to 1.9 mm/s off, most of all where the measured one is near zero. These runs use the DFT code's usual PAW data, as the ground state did."}, "notes": ["The hyperfine field rests on the calculated magnetic order, leaves out its orbital and dipolar parts, which can be as large, and isn't given as a value. It has hardly been tested at this nucleus, and may be several times off.", "Spin–orbit coupling is left out, which can move the gradients at and beside Au. In our tests it moved some heavy elements' by next to nothing, and Bi's in Bi₂Se₃ by over half.", "The gradients are those of the magnetic state, whose order, uneven filling of the orbitals or slight distortion can give a site a gradient or an asymmetry that the structure's symmetry forbids.", "The line was fitted to shifts from −1.47 to +2.45 mm/s, so one outside that range may be further off.", "The remaining notes are on the crystal's structure and ground state.", "r²SCAN can choose the wrong magnetic order, or give one to a crystal that really has none."], "caution": "The crystal's structure or ground state is in some doubt; see the notes after the results.", "values": {"sites": {"Au": {"isomer_shift_mm_per_s": null, "quadrupole_splitting_mm_per_s": -2.54, "Vzz_1e21_V_per_m2": -22.7, "asymmetry": 0.6, "Vzz_axis": "towards a neighbouring O", "contact_hyperfine_field_T": null}}}, "structure": {"cell": {"a": 4.725, "b": 5.059, "c": 7.386, "alpha": 79.5, "beta": 86.43, "gamma": 63.82}, "sites": [["Au", "1a", 0, 0, 0], ["Tc", "1b", 0, 0, 0.5], ["P", "2i", 0.3545, 0.3052, 0.715], ["O", "2i", 0.2223, 0.2181, 0.565], ["O", "2i", 0.2246, 0.2598, 0.9048], ["O", "2i", 0.2768, 0.8931, 0.2784], ["O", "2i", 0.2997, 0.6329, 0.6619]], "relaxed_in": "r²SCAN", "starting_structure": "a calculated one from the Alexandria database"}, "ground_state": {"method": "r²SCAN", "program": "dft", "energy_above_hull_meV_per_atom": 62, "magnetic_order": "ferrimagnetic"}, "notes_on_the_results": {"notes": ["The parameters are for atoms at rest. Velocities are for the γ ray of 77.3 keV. The splitting has the sign of eQVzz, for the ground level's tabulated quadrupole moment Q of +547 mb (Stone, IAEA, INDC(NDS)-0833, 2021).", "At Au the isomer shift comes out as −2.81 mm/s.", "At Au the calculation gives a contact hyperfine field of −100.0 T, counted as positive along the crystal's net spin moment.", "By Löwdin's projections in the DFT code, Au's d orbitals hold 9.29 electrons, and dxy + dx²−y² − (dxz + dyz)/2 − dz² is +0.37, with z along the axis of Vzz. These counts move charge from anions to cations, so they compare only between sites with like neighbours, and to about 0.03 electron. A positive imbalance makes Vzz more positive, but uneven p orbitals, which aren't counted, often outweigh it.", "The isomer shift is against a source in Pt, from the density at the nucleus by a straight line that is fitted to the measured shifts of 12 sites. It misses those by nearly a fifth of their range, so the shift isn't given as a value.", "The remaining notes are on the crystal's structure and ground state.", "The crystal's relaxation began in space group C2/m with 12 atoms in the primitive cell, and didn't keep that symmetry.", "Without a U, the gap in r²SCAN of a compound with moments on an open d shell can be several times too narrow."]}, "run_times": {"this_property": ["r²SCAN single point with electric field gradients (24 atoms, 294 k-points, spin-polarised): 1.8 min on 16 vCPUs (Intel Xeon).", "r²SCAN single point (24 atoms, 294 k-points, spin-polarised): 2.0 min on 16 vCPUs (Intel Xeon).", "Together these used 61 vCPU-minutes."]}}